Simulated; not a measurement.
{"material": "Pnma NiGe(001) on Pbcn Mo₂C(010)", "family": "joints between two conductors", "design": {"substrate": "Mo2C", "film": "NiGe", "fit": 1}, "method": "One abrupt interface between two stoichiometric slabs in vacuum, at 0 K, with the film strained to the substrate. Indices are on the axes of each space group's standard setting. Each crystal was relaxed beforehand in r²SCAN+rVV10 in VASP. The learned potential PET-MAD ranked its faces and endings, and with D3 chose the arrangement, and but for magnetic metals and some other magnets set the film's thinning and inner displacements and each slab's far face, which DFT holds as they are. r²SCAN+rVV10 in our DFT code (PAW, 480 eV, dipole correction) relaxed up to 6 Å on each side of the interface, and the same atoms of each slab alone, for up to three pairs of endings. The values are those of the pair with the highest work of separation less the cost of its two cuts, which is the potential's less what the bare slabs gain in DFT.", "check_against_measurements": {"summary": "The works were compared with published values for 30 pairs. The 6 pairs of solid elements, whose values rest on estimated surface energies, were 0.27 J/m² off (root mean square), but the 24 of a metal on a carbide, nitride or boride, mostly measured as liquid drops and then raised by 28% (the median by which the solid metals' calculated surface energies exceed their liquids' measured surface tensions), were 1.3 J/m² too high on average, and their differences hardly beat predicting none (1.15 against 1.26 J/m²). The work functions of 41 faces, nearly all of elements, were 0.31 eV off, and 0.11 eV too low on average. Works between other compounds, and the distance, are unchecked. About a fifth of the library was added after this comparison: most of its magnets, ordered alloys and semimetals, every crystal of over 24 atoms, and those with Pr, Nd or a noble gas.", "properties": {"work of separation": {"bar": "missed, with an error in a change of 1.18 J/m², against a bar of 0.45 and 1.44 for predicting no change", "least_change_taken_as_resolved": "1.45 J/m²"}, "contact potential": {"bar": "missed, with an error in a change of 0.41 eV, against a bar of 0.30 and 0.82 for predicting no change", "least_change_taken_as_resolved": "0.45 eV"}}}, "warnings": ["Nothing tests how far the two crystals would react in time, or whether this interface could be grown. Other faces, endings or oxygen contents can give very different values."], "substrate": {"formula": "Mo2C", "space_group": "Pbcn", "lattice_lengths_A": [4.721, 6.046, 5.207], "face": "(010)", "cells_in_the_ending": 1, "outer_planes_before_relaxing": "Mo₂C, Mo₂C at 1.5 Å", "on_the_relaxed_bare_face": "each element's outermost atom lies at a depth of 0.0 Å for C and 0.2 Å for Mo", "bare_work_function_eV": 4.42}, "film": {"formula": "NiGe", "space_group": "Pnma", "lattice_lengths_A": [5.315, 3.426, 5.777], "face": "(001)", "cells_in_the_ending": 1, "outer_planes_before_relaxing": "Ge, Ni at 0.6 Å, Ni at 1.3 Å, Ge at 1.9 Å", "on_the_relaxed_bare_face": "each element's outermost atom lies at a depth of 0.0 Å for Ge and 0.8 Å for Ni", "note": "The lattice lengths are the unstrained crystal's, and the bare levels the strained film's.", "bare_work_function_eV": 4.51}, "fit": "4 cells of NiGe(001) on 3 of Mo₂C(010), with [100] along [001], in 73.7 Å² and 136 atoms; the film is strained by +3.4% and −2.0% in the plane and −0.7% along its normal", "values": {"work_of_separation_J_per_m2": 3.33, "shortest_distance_across_A": 1.96, "contact_potential_eV": 0.09}, "standard_errors": {"work_of_separation_J_per_m2": 0.09, "contact_potential_eV": 0.11}, "definitions": {"work_of_separation_J_per_m2": "The energy to part the interface into two relaxed slabs, with the film still strained.", "shortest_distance_across_A": "The shortest distance between an atom of the substrate and one of the film.", "contact_potential_eV": "The film's work function less the substrate's, on the bare faces that join.", "standard_errors": "Rough allowances for tied endings, a field in a slab, charge in r²SCAN's bands or a semimetal's gap on the k-mesh. They aren't statistical, and leave out the method's own error."}, "search": ["the learned potential PET-MAD, with D3's dispersion, relaxed 32 placings of 2 pairs of endings, and has a work of separation of 3.28 J/m² for this one", "Mo₂C ends, before relaxing and in one cell of its face, in Mo₂C, Mo₂C at 1.5 Å", "NiGe ends, before relaxing and in one cell of its face, in Ge, Ni at 0.6 Å, Ni at 1.3 Å, Ge at 1.9 Å"], "other_endings": ["in the same DFT with Mo₂C ending in another arrangement of the same planes, which ranks 0.17 J/m² behind: contact potential +0.31 eV and work of separation 3.14 J/m², with a bare work function of 4.20 eV for Mo₂C and Ni–C nearest across (its joined cell's furthest atom, of Ge, moved 0.60 Å)", "another pair of endings ties with the first, in this ranking or in the potential's alone, so its values could have come first"], "bonding": "shortest distance across 1.96 Å (Ni–C, the film's atom first); contacts within 1.17 times their covalent radii and 0.7 Å of both atoms' shortest: Ni–C 4.1 per nm² at 1.96–2.08 Å, Ge–C 1.4 per nm² at 2.13 Å, Ge–Mo 13.6 per nm² at 2.40–3.20 Å, Ni–Mo 12.2 per nm² at 2.63–3.22 Å", "structure": {"cell_A": [[0.0, 5.207, 0.0], [-14.163, 0.0, 0.0], [0.0, 0.0, 35.84]], "symbols": "Mo Mo C C Mo Mo Mo Mo C C Mo Mo Mo Mo C C Mo Mo Mo Mo C C Mo Mo Mo Mo C C Mo Mo Mo Mo C C Mo Mo Mo Mo C C Mo Mo Mo Mo C C Mo Mo Mo Mo C C Mo Mo Mo Mo C C Mo Mo Mo Mo C C Mo Mo Mo Mo C C Mo Mo Ge Ni Ni Ge Ge Ni Ni Ge Ge Ni Ni Ge Ge Ni Ni Ge Ge Ni Ni Ge Ge Ni Ni Ge Ge Ni Ni Ge Ge Ni Ni Ge Ge Ni Ni Ge Ge Ni Ni Ge Ge Ni Ni Ge Ge Ni Ni Ge Ge Ni Ni Ge Ge Ni Ni Ge Ge Ni Ni Ge Ge Ni Ni Ge", "substrate_atoms": 72, "positions_from_the_learned_potential_A": [[-8.05, 4.79, 7.01], [-6.1, 3.02, 7.01], [-7.08, 1.3, 6.78], [-9.44, 3.91, 8.31], [-8.23, 2.19, 8.38], [-5.93, 0.41, 8.38], [-5.92, 3.01, 9.83], [-8.25, 4.8, 9.84], [-9.44, 1.3, 9.86], [-7.08, 3.9, 11.37], [-5.88, 0.41, 11.38], [-8.29, 2.19, 11.38], [-8.28, 4.81, 12.83], [-5.87, 3.02, 12.87], [-7.05, 1.3, 12.85], [-9.44, 3.89, 14.29], [-8.23, 2.18, 14.34], [-5.93, 0.42, 14.44], [-5.92, 3.04, 15.81], [-8.24, 4.75, 15.76], [-9.46, 1.24, 15.83], [-7.25, 3.95, 17.38], [-6.02, 0.34, 17.39], [-8.16, 2.12, 17.16], [-3.33, 4.79, 7.01], [-1.38, 3.02, 7.01], [-2.36, 1.3, 6.78], [-4.72, 3.91, 8.31], [-3.51, 2.19, 8.38], [-1.21, 0.41, 8.38], [-1.2, 3.01, 9.83], [-3.53, 4.8, 9.84], [-4.72, 1.3, 9.86], [-2.36, 3.9, 11.37], [-1.15, 0.41, 11.38], [-3.57, 2.19, 11.38], [-3.55, 4.81, 12.87], [-1.17, 3.02, 12.87], [-2.35, 1.31, 12.87], [-4.69, 3.95, 14.38], [-3.49, 2.24, 14.42], [-1.19, 0.45, 14.45], [-1.21, 3.08, 15.89], [-3.5, 4.85, 15.9], [-4.74, 1.3, 15.94], [-2.26, 4.07, 17.46], [-1.32, 0.63, 17.45], [-3.51, 2.37, 17.25], [-12.77, 4.79, 7.01], [-10.82, 3.02, 7.01], [-11.8, 1.3, 6.78], [-14.16, 3.91, 8.31], [-12.95, 2.19, 8.38], [-10.65, 0.41, 8.38], [-10.64, 3.01, 9.83], [-12.97, 4.8, 9.84], [-0.0, 1.3, 9.86], [-11.8, 3.9, 11.37], [-10.6, 0.41, 11.38], [-13.01, 2.19, 11.38], [-13.02, 4.79, 12.85], [-10.62, 3.0, 12.83], [-11.82, 1.29, 12.85], [-0.02, 3.92, 14.38], [-12.99, 2.18, 14.39], [-10.69, 0.38, 14.39], [-10.61, 3.01, 15.76], [-12.91, 4.76, 15.8], [-14.16, 1.3, 15.99], [-11.78, 3.9, 17.36], [-10.69, 0.37, 17.34], [-12.67, 2.08, 17.23], [-8.13, 0.24, 29.06], [-9.9, 4.0, 28.54], [-9.9, 1.33, 28.01], [-8.13, 2.85, 27.52], [-9.9, 4.91, 26.33], [-8.13, 1.24, 25.8], [-8.13, 3.82, 25.18], [-9.9, 2.26, 24.57], [-8.15, 0.24, 23.52], [-9.83, 3.86, 22.81], [-9.9, 1.26, 22.25], [-8.13, 2.78, 21.51], [-9.82, 4.97, 20.43], [-7.69, 1.27, 19.72], [-8.08, 3.88, 19.23], [-9.89, 2.32, 18.93], [-11.67, 0.24, 29.06], [-13.44, 4.0, 28.54], [-13.44, 1.33, 28.01], [-11.67, 2.85, 27.52], [-13.44, 4.91, 26.33], [-11.67, 1.24, 25.8], [-11.67, 3.82, 25.18], [-13.44, 2.26, 24.57], [-11.61, 0.21, 23.52], [-13.36, 3.89, 22.9], [-13.34, 1.26, 22.29], [-11.61, 2.83, 21.62], [-13.39, 4.77, 20.56], [-11.71, 1.2, 19.88], [-11.66, 3.8, 19.34], [-13.83, 2.33, 19.33], [-1.04, 0.24, 29.06], [-2.82, 4.0, 28.54], [-2.82, 1.33, 28.01], [-1.05, 2.85, 27.52], [-2.82, 4.91, 26.33], [-1.05, 1.24, 25.8], [-1.05, 3.82, 25.18], [-2.82, 2.26, 24.57], [-0.99, 0.25, 23.52], [-2.89, 3.93, 23.02], [-2.84, 1.32, 22.41], [-1.05, 2.89, 21.88], [-2.95, 4.86, 20.87], [-1.02, 0.98, 20.57], [-1.48, 3.93, 19.31], [-2.7, 1.9, 19.49], [-4.58, 0.24, 29.06], [-6.36, 4.0, 28.54], [-6.36, 1.33, 28.01], [-4.59, 2.85, 27.52], [-6.36, 4.91, 26.33], [-4.59, 1.24, 25.8], [-4.59, 3.82, 25.18], [-6.36, 2.26, 24.57], [-4.67, 0.25, 23.55], [-6.44, 3.88, 22.86], [-6.41, 1.26, 22.26], [-4.65, 2.78, 21.75], [-6.33, 4.77, 20.61], [-4.83, 1.2, 19.97], [-4.34, 3.81, 19.49], [-6.02, 2.66, 18.57]], "relaxed_positions_A": [[-8.05, 4.79, 7.01], [-6.1, 3.02, 7.01], [-7.08, 1.3, 6.78], [-9.44, 3.91, 8.31], [-8.23, 2.19, 8.38], [-5.93, 0.41, 8.38], [-5.92, 3.01, 9.83], [-8.25, 4.8, 9.84], [-9.44, 1.3, 9.86], [-7.08, 3.9, 11.37], [-5.88, 0.41, 11.38], [-8.29, 2.19, 11.38], [-8.28, 4.8, 12.85], [-5.87, 3.02, 12.86], [-7.05, 1.3, 12.85], [-9.45, 3.89, 14.31], [-8.23, 2.18, 14.36], [-5.92, 0.4, 14.43], [-5.93, 3.0, 15.83], [-8.25, 4.76, 15.79], [-9.46, 1.24, 15.86], [-7.24, 3.93, 17.41], [-5.97, 0.29, 17.45], [-8.17, 2.12, 17.21], [-3.33, 4.79, 7.01], [-1.38, 3.02, 7.01], [-2.36, 1.3, 6.78], [-4.72, 3.91, 8.31], [-3.51, 2.19, 8.38], [-1.21, 0.41, 8.38], [-1.2, 3.01, 9.83], [-3.53, 4.8, 9.84], [-4.72, 1.3, 9.86], [-2.36, 3.9, 11.37], [-1.15, 0.41, 11.38], [-3.57, 2.19, 11.38], [-3.55, 4.8, 12.88], [-1.18, 3.03, 12.88], [-2.36, 1.3, 12.87], [-4.7, 3.91, 14.4], [-3.49, 2.2, 14.44], [-1.2, 0.43, 14.45], [-1.18, 3.07, 15.9], [-3.5, 4.81, 15.93], [-4.76, 1.25, 15.95], [-2.28, 4.0, 17.57], [-1.28, 0.51, 17.45], [-3.54, 2.32, 17.27], [-12.77, 4.79, 7.01], [-10.82, 3.02, 7.01], [-11.8, 1.3, 6.78], [-14.16, 3.91, 8.31], [-12.95, 2.19, 8.38], [-10.65, 0.41, 8.38], [-10.64, 3.01, 9.83], [-12.97, 4.8, 9.84], [-0.0, 1.3, 9.86], [-11.8, 3.9, 11.37], [-10.6, 0.41, 11.38], [-13.01, 2.19, 11.38], [-13.01, 4.79, 12.86], [-10.62, 3.0, 12.84], [-11.82, 1.29, 12.85], [-0.01, 3.91, 14.38], [-12.98, 2.18, 14.39], [-10.67, 0.38, 14.4], [-10.59, 3.01, 15.82], [-12.94, 4.77, 15.84], [-14.17, 1.3, 16.0], [-11.78, 3.9, 17.42], [-10.68, 0.36, 17.38], [-12.67, 2.09, 17.23], [-8.12, 0.31, 29.1], [-9.89, 4.07, 28.58], [-9.89, 1.4, 28.05], [-8.12, 2.92, 27.56], [-9.89, 4.98, 26.37], [-8.12, 1.31, 25.85], [-8.12, 3.89, 25.23], [-9.9, 2.33, 24.62], [-8.15, 0.31, 23.56], [-9.85, 3.92, 22.85], [-9.88, 1.32, 22.27], [-8.12, 2.88, 21.56], [-9.83, 5.05, 20.41], [-7.76, 1.33, 19.81], [-8.06, 3.94, 19.25], [-9.9, 2.37, 18.97], [-11.66, 0.31, 29.1], [-13.43, 4.07, 28.58], [-13.43, 1.4, 28.05], [-11.66, 2.92, 27.56], [-13.43, 4.98, 26.37], [-11.67, 1.31, 25.85], [-11.66, 3.89, 25.23], [-13.44, 2.33, 24.62], [-11.61, 0.31, 23.55], [-13.36, 3.97, 22.95], [-13.35, 1.34, 22.34], [-11.62, 2.9, 21.66], [-13.42, 4.86, 20.58], [-11.75, 1.28, 19.9], [-11.67, 3.85, 19.37], [-13.83, 2.42, 19.31], [-1.04, 0.31, 29.1], [-2.81, 4.07, 28.58], [-2.81, 1.4, 28.05], [-1.04, 2.92, 27.56], [-2.81, 4.98, 26.37], [-1.04, 1.31, 25.85], [-1.04, 3.89, 25.23], [-2.81, 2.33, 24.62], [-0.99, 0.34, 23.58], [-2.89, 3.99, 23.05], [-2.82, 1.4, 22.45], [-1.05, 3.02, 21.89], [-2.97, 4.95, 20.89], [-1.01, 1.11, 20.6], [-1.41, 4.02, 19.46], [-2.68, 2.02, 19.5], [-4.58, 0.31, 29.1], [-6.35, 4.07, 28.58], [-6.35, 1.4, 28.05], [-4.58, 2.92, 27.56], [-6.35, 4.98, 26.37], [-4.58, 1.31, 25.85], [-4.58, 3.89, 25.23], [-6.35, 2.33, 24.62], [-4.66, 0.34, 23.59], [-6.41, 3.94, 22.91], [-6.41, 1.33, 22.29], [-4.64, 2.86, 21.75], [-6.34, 4.83, 20.62], [-4.8, 1.24, 19.99], [-4.38, 3.9, 19.48], [-6.01, 2.65, 18.59]], "largest_force_eV_per_A": 0.042}, "run_times": ["structure search with the learned potential PET-MAD and D3 (136 atoms): 253 s on 16 vCPUs (AMD EPYC).", "r²SCAN+rVV10 relaxation of a slab in our DFT code, 5 runs (64 to 136 atoms): 125 to 953 s each on 16 vCPUs (AMD EPYC, Intel Xeon).", "r²SCAN+rVV10 single point of a slab in our DFT code, 5 runs (64 to 136 atoms): 58 to 316 s each on 16 vCPUs (AMD EPYC, Intel Xeon)."]}